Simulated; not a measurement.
{"formula": "ZrSnS3", "space_group": "Pnma", "property": "the electronic and static permittivities, Born charges and optical vibrations at Γ", "method": {"name": "the dielectric response, starting from the crystal as relaxed in r²SCAN+D3", "program": "our DFT code", "run_in": "r²SCAN+D3", "as_run": ["Our DFT code calculated the response to a field and the vibrations at Γ by perturbation theory in r²SCAN+D3, for the relaxed crystal. The k-mesh may be coarse for the vibrations. It wasn't refined further, since a small error in their forces would change the static permittivity by under 4%."], "by_quantity": ["birefringence: r²SCAN+D3, of the electrons alone, at long wavelengths; in size", "refractive index: r²SCAN+D3, of the electrons alone, at long wavelengths"], "in_general": "Perturbation theory gives the electronic permittivity and, except in most magnets, the Born charges. Where it can't take the ground state's functional, another stands in. Harmonic vibrations give the ions' part. Against measurements, r²SCAN's electronic permittivity was typically 5% off (HSE06's 2%), at worst 31% high or 66% low, and the top frequency 3%. Across 120 crystals, r²SCAN's static permittivity was typically 4% off below 20, and 21% above. Our DFT code gives the electrons' response and force constants. A repeat uses VASP. Our own scripts take slopes where runs give only forces or Berry phases, impose symmetry and sum rules, find the modes, and apply Gonze and Lee's formulas.", "caveats": ["In our tests r²SCAN's ε∞ was 7% above measurement in GaAs, but 29% in Cu₂O, whose band edge has d states."]}, "caution": "Some of these results are doubtful; see the notes after them.", "values": {"electronic_permittivity": 8.51, "static_permittivity": 22.7, "refractive_index": 2.917, "birefringence": 0.226, "lowest_optical_vibration_at_Γ_in_cm⁻¹": 33, "highest_vibration_at_Γ_without_the_longitudinal_shift_in_cm⁻¹": 338, "highest_vibration_at_Γ_with_the_longitudinal_shift_in_cm⁻¹": 340}, "structure": {"cell": {"a": 9.307, "b": 3.726, "c": 13.804}, "sites": [["Zr", "4c", 0.1623, 0.25, 0.0482], ["Sn", "4c", 0.045, 0.25, 0.6715], ["S", "4c", 0.011, 0.25, 0.8921], ["S", "4c", 0.1704, 0.25, 0.4926], ["S", "4c", 0.2719, 0.25, 0.2167]], "relaxed_in": "r²SCAN+D3", "starting_structure": "a measured one from the Crystallography Open Database"}, "notes_on_the_results": {"notes": ["Our DFT code calculated the response to a field and the vibrations at Γ by perturbation theory in r²SCAN+D3, for the relaxed crystal. The k-mesh may be coarse for the vibrations. It wasn't refined further, since a small error in their forces would change the static permittivity by under 4%.", "Electronic permittivity ε∞, with the ions held: 8.25 along a, 9.30 along b and 7.97 along c, with a mean of 8.51. Well below the gap and above the vibrations, the mean gives a refractive index of 2.917, and the birefringence is 0.226. In r²SCAN+D3, whose gaps are usually too narrow, the least direct gap is only 1.15 eV, so the index and the figures that follow from it may be too large. In our tests r²SCAN's ε∞ was 7% above measurement in GaAs, but 29% in Cu₂O, whose band edge has d states.", "Born charges in e, as means over directions: Zr +4.92 (principal values +2.48, +5.50 and +6.79), Sn +2.89 (principal values +2.26, +2.96 and +3.46), S1 −2.90 (principal values −3.25, −3.16 and −2.30), S2 −2.66 (principal values −3.86, −2.41 and −1.70), S3 −2.25 (principal values −2.71, −2.64 and −1.42).", "Static permittivity, with the ions free and the cell held: 16.3 along a, 30.9 along b and 20.8 along c, with a mean of 22.7. Of the 14.2 that the ions add to the mean, 6.64 comes from the vibration at 173 cm⁻¹ (kinetic energy 68% S and 28% Zr), 2.50 from that at 58 cm⁻¹ (48% Sn, 28% Zr and 23% S) and 1.52 from that at 246 cm⁻¹ (73% S and 17% Zr). The lowest vibration that adds 0.1 or more is at 35 cm⁻¹ (42% Sn, 31% Zr and 27% S), and adds 0.14. The polar vibrations' mean frequency, weighted by what each adds and taken over inverse squares, is 102 cm⁻¹.", "Optical vibrations at Γ, without the longitudinal shift, run from 33 to 338 cm⁻¹, and number 57. The lowest one's kinetic energy is 41% Sn, 31% Zr and 28% S, and the highest one's 75% S and 25% Zr. With the field that a long polar wave brings, the highest frequency in any direction is 340 cm⁻¹, and that vibration's kinetic energy is 64% S and 33% Zr."], "on_the_method": {"caveats": ["In r²SCAN+D3, whose gaps are usually too narrow, the least direct gap is only 1.15 eV, so the index and the figures that follow from it may be too large."]}}, "run_times": {"this_calculation": ["Our DFT code, r²SCAN+D3 DFPT Γ-point phonons, permittivity and Born charges with their ground state (20 atoms, 60 k-points, further k-points of its own for the field's response): 3.1 min on 16 vCPUs (Intel Xeon)."]}}